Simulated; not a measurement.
{"formula": "C4H12F3FeN2O4S", "space_group": "P-1", "property": "band gap and magnetic moments under pressure", "method": {"name": "r²SCAN+rVV10, from cells of slightly less and more volume with the shape and atoms relaxed, at 0 K", "program": "dft", "known_error": "In our tests of r²SCAN on nine mostly stiff crystals without moments, the gap's dE/d ln V was on average 1.0 eV from the measured one and its dE/dP 7 meV per GPa, though a soft crystal's error per GPa can be many times that, and those tests say nothing of a magnet's slopes."}, "notes": ["Its molecules, chains or layers are only weakly bound to one another, so the modulus, and any slope per GPa, is rough.", "The remaining notes are on the crystal's structure and ground state.", "Without a U, the gap in r²SCAN+rVV10 of a compound with moments on an open d shell can be several times too narrow.", "r²SCAN+rVV10 can choose the wrong magnetic order, or give one to a crystal that really has none."], "caution": "Some of these results are doubtful; see the notes after them.", "values": {"gap_slope_with_pressure_meV_per_GPa": 20.1, "gap_slope_with_log_volume_eV": -0.58, "least_direct_gap_slope_with_log_volume_eV": -0.59, "log_moment_slope_with_log_volume": 0.01, "hydrostatic_bulk_modulus_GPa": 28.6}, "structure": {"cell": {"a": 7.308, "b": 8.35, "c": 8.479, "alpha": 70.79, "beta": 73.2, "gamma": 69.27}, "sites": [["N", "2i", 0.0776, 0.1496, 0.4329], ["N", "2i", 0.3009, 0.5149, 0.9928], ["H", "2i", 0.0882, 0.1761, 0.3033], ["H", "2i", 0.137, 0.8452, 0.3425], ["H", "2i", 0.1319, 0.2374, 0.4556], ["H", "2i", 0.1581, 0.5939, 0.9824], ["H", "2i", 0.2217, 0.6977, 0.5288], ["H", "2i", 0.2103, 0.9527, 0.6265], ["H", "2i", 0.2484, 0.4578, 0.2593], ["H", "2i", 0.3074, 0.3871, 1.0011], ["H", "2i", 0.3178, 0.6542, 0.1499], ["H", "2i", 0.3589, 0.9606, 0.4167], ["H", "2i", 0.402, 0.5732, 0.7281], ["H", "2i", 0.4102, 0.7243, 0.8311], ["Fe", "1a", 0, 0, 0], ["Fe", "1d", 0.5, 0, 0], ["C", "2i", 0.1339, 0.8309, 0.4754], ["C", "2i", 0.2103, 0.968, 0.4942], ["C", "2i", 0.3476, 0.5168, 0.1518], ["C", "2i", 0.4386, 0.5854, 0.8382], ["O", "2i", 0.0916, 0.1658, 0.7845], ["O", "2i", 0.1095, 0.4509, 0.7845], ["O", "2i", 0.2747, 0.3258, 0.5397], ["O", "2i", 0.4054, 0.1983, 0.7985], ["S", "2i", 0.2187, 0.2907, 0.7256], ["F", "2i", 0.0461, 0.8323, 0.876], ["F", "2i", 0.2726, 0.9109, 0.0417], ["F", "2i", 0.3543, 0.1572, 0.14]], "relaxed_in": "r²SCAN+rVV10", "starting_structure": "a measured one from the Crystallography Open Database"}, "ground_state": {"method": "r²SCAN+rVV10", "program": "dft", "energy_above_hull_meV_per_atom": 128, "band_gap_eV": 2.05, "magnetic_order": "ferrimagnetic"}, "notes_on_the_results": {"notes": ["With 2% less and more volume (steps of 0.02 in ln V), and the shape and atoms relaxed, in the same magnetic order, the pressure changes by +0.62 and −0.53 GPa, which is a bulk modulus of 28.6 GPa. Each 1% of volume changes a by 0.22%, b by 0.47% and c by 0.19%, and the angles too.", "The r²SCAN+rVV10 gap changes by +12 meV when squeezed and by −11 meV when stretched, so dE/d ln V is −0.58 eV and dE/dP is 20.1 meV per GPa.", "The gap stays direct, so the least direct gap has nearly the same slope.", "The integral of the spin density's size, which is 0.18 μB per atom, changes by −0.02% when squeezed and by +0.02% when stretched, so d ln m/d ln V is 0.01.", "A slope of under 1 eV in the volume is within the method's error, so even its sign is unsure.", "The remaining notes are on the crystal's structure and ground state.", "Its opposed Fe moments are equal, as in an antiferromagnet, and it counts as ferrimagnetic only because no symmetry relates their sites."]}, "run_times": {"this_property": ["r²SCAN+rVV10 relaxation in a fixed cell, 11 runs (54 atoms, 100 k-points, spin-polarised): from 58 s (1 step) to 3.0 min (7 steps) on 16 vCPUs (AMD EPYC), summing to 22 min.", "r²SCAN+rVV10 single point with band energies, 3 runs (54 atoms, 100 k-points, spin-polarised): from 52 s to 63 s (both of those: bands at 56 k-points) on 16 vCPUs (AMD EPYC), summing to 2.8 min.", "Together these used 6.6 vCPU-hours."]}}